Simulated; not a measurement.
{"formula": "Cs2CrCl4", "space_group": "I4/mmm", "property": "relaxed structure and formation energy", "method": {"name": "r²SCAN+rVV10", "program": "dft"}, "notes": ["A learned potential took the relaxation's first steps, and DFT finished it. No distortion of lower symmetry was looked for, except any that an order of spins or orbitals brings, so the crystal may be unstable against one.", "The hull is built from a list of measured and predicted phases of these elements, in the same method. Most of those were relaxed by a learned potential and then loosely by DFT, which in a few left the potential's cell as it was.", "In our tests the cohesive energies of 22 transition metals missed by 0.4 eV per atom on average, and a compound carries its elements' errors in proportion.", "The states at the Fermi level are averaged over about 0.1 eV.", "A label such as Cl1 counts that element's sites, in the structure's order.", "The formation energy is relative to bcc Cs, antiferromagnetic bcc Cr and Cl₂ molecules.", "A real form can lie above another if it is made at high pressure or temperature. DFT can also misrank two forms, as r²SCAN puts rutile above anatase, and hcp Co above bcc.", "Without a U, r²SCAN+rVV10 can turn an insulating oxide or halide with moments into a metal.", "r²SCAN+rVV10 can give a metal moments that are too large, or that the real one lacks, and can choose the wrong order."], "caution": "Some of these results are doubtful; see the notes after them.", "values": {"formation_energy_eV_per_atom": -2.021, "energy_above_hull_meV_per_atom": 9, "cohesive_energy_eV_per_atom": 3.53, "band_gap_eV": 0.0, "states_at_fermi_level_per_eV_per_atom": 0.12, "unenhanced_sommerfeld_coefficient_mJ_per_K2_per_mol_of_atoms": 0.27, "density_g_per_cm3": 3.59, "volume_Å3_per_atom": 30.38, "magnetic_order": "ferromagnetic", "kind_of_order_is_decided_in_this_method": false, "net_moment_μB_per_formula_unit": 4.0, "dimensions_of_bonding": 3, "is_polar": false, "nearest_neighbours_Å": {"Cr–Cl": 2.44, "Cs–Cl": 3.46}, "neighbours": {"Cs": "9 Cl (1 at 3.46, 4 at 3.47 and 4 at 3.59 Å)", "Cr": "6 Cl (2 at 2.44 and 4 at 2.53 Å) [CrCl₆ octahedron]", "Cl1": "2 Cr at 2.53 Å (180° apart) and 4 Cs at 3.47 Å", "Cl2": "1 Cr at 2.44 Å and 5 Cs (1 at 3.46 and 4 at 3.59 Å)"}, "lowest_mixture_of_other_formulas": [{"formula": "Cs3Cr2Cl7", "space_group": "I4/mmm", "share_of_atoms": 0.857, "formation_energy_eV_per_atom": -1.962, "structure_is_from": "Alexandria"}, {"formula": "CsCl", "space_group": "Pm-3m", "share_of_atoms": 0.143, "formation_energy_eV_per_atom": -2.341, "structure_is_from": "the Materials Project"}], "energy_above_that_mixture_meV_per_atom": -5}, "structure": {"cell": {"a": 5.069, "c": 16.549}, "sites": [["Cs", "4e", 0, 0, 0.3566], ["Cr", "2a", 0, 0, 0], ["Cl", "4c", 0, 0.5, 0], ["Cl", "4e", 0, 0, 0.1473]], "relaxed_in": "r²SCAN+rVV10", "before_relaxation": {"source": "a calculated one from the Materials Project", "space_group": "I4/mmm", "cell": {"a": 5.108, "c": 16.82}, "sites": [["Cs", "4e", 0, 0, 0.3574], ["Cr", "2a", 0, 0, 0], ["Cl", "4c", 0, 0.5, 0], ["Cl", "4e", 0, 0, 0.1457]]}}, "notes_on_the_results": {"notes": ["Through its 6 Cl, Cr shares corners with 4 Cr (Cr–Cl–Cr 180°). That count leaves out Cs.", "The crystal lies 9 meV per atom above another structure of this formula, one built by analogy with a form of Rb₂CrCl₄, in space group Cmce. That structure has a formation energy of −2.030 eV per atom and 30.8 Å³ per atom, and is listed with 14 atoms in its primitive cell. On its own mesh of k-points, that structure's gap is 1.1 eV in r²SCAN+rVV10 (a full calculation may find another magnetic order, and a gap that differs by about 1 eV).", "The relaxed crystal is itself among the listed phases, one from the Materials Project, and the Materials Project or the COD lists a sample in its space group.", "The magnetic order is undecided, since the lowest states are too close to rank with confidence.", "The Cr ions lie on a symmetry axis and, by a rough count from the net moment, may have their d level partly filled, and no run started from a Jahn–Teller distortion that alternates from ion to ion. So r²SCAN+rVV10 could have missed a gap that needs such a distortion, or an order of the orbitals or charges.", "Its electrons could fill whole bands, but these overlap the next by at least 1.12 eV."], "on_the_method": {"known_error": "On compounds with a large volume per atom in our tests, it missed measured formation enthalpies by 0.06 eV per atom and volumes by 1.7% on average. Its competing phases and elements may have used any of our builds. Put on one zero, their energies agreed within 0.13 meV per atom in nine of ten, but about one magnetic run in fifty ended in another state."}}, "run_times": {"relaxation_and_ground_state": ["r²SCAN+rVV10 single point, 5 runs (spin-polarised): from 12 s (7 atoms, 75 k-points) to 21 s (14 atoms, 64 k-points, light settings) on 4 vCPUs (Intel Xeon), summing to 77 s.", "r²SCAN+rVV10 single point, 6 runs (spin-polarised): from 7 s (14 atoms, 100 k-points, light settings) to 36 s (28 atoms, 128 k-points, light settings) on 16 vCPUs (Intel Xeon), summing to 78 s.", "r²SCAN+rVV10 relaxation (7 atoms, 200 k-points, spin-polarised, 6 steps): 6 s on 16 vCPUs (AMD EPYC).", "r²SCAN+rVV10 single point with band energies, 2 runs (7 atoms, 392 k-points, spin-polarised): 6 s (bands at 19 k-points) and 16 s (bands at 111 k-points) on 16 vCPUs (Intel Xeon).", "Together these used 33 vCPU-minutes."]}}